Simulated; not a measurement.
{"material": "amorphous Hf₀.₅Si₀.₅O₁.₂₂N₀.₅₂ on 4H-SiC", "family": "amorphous insulators on GaN and silicon carbide", "design": {"channel": "4H-SiC", "host": "Si", "guest": "Hf", "share": 0.5, "nitrogen": 0.3}, "what": "one periodic stack of amorphous Hf₀.₅Si₀.₅O₁.₂₂N₀.₅₂ and 4H-SiC(0001), with two interfaces", "formula": "Hf20C120H24N24O56Si140", "method": "Quenched from the melt with the learned potential PET-MAD, and partly relaxed in r²SCAN with the channel's inner planes held. The barriers use this stack's line-up, HSE06 edges for the channel, and dielectric-dependent PBE0 edges for the vibrating glass. The channel is two mirrored halves, whose backs are capped with hydrogen and face each other across a gap.", "check_against_measurements": {"summary": "Barriers for holes were compared with 18 photoemission values from three groups, mostly of simple oxides on GaN. A change of insulator within one group's values was 0.63 eV off, against 1.03 eV for predicting no change, but among the metal oxides alone it was hardly better than predicting no change. Barriers for electrons failed the same check (1.6 eV off, no better than no change), and oxynitrides, the interface's own dipole and the other properties are unchecked.", "properties": {"barrier for holes": {"bar": "missed, with an error in a change of 0.63 eV, where 0.5 was allowed and predicting no change gives 1.03", "least_change_taken_as_resolved": "0.65 eV"}}, "failed": {"barrier for electrons": "an error in a change of 1.63 eV, against a bar of 0.50 and 1.60 for predicting no change"}}, "known_limit": "Against 12 measured cases on GaN and SiC, ten of this method's conduction edges were within about 0.8 eV, as often high as low. MgO's was about 3 eV too low, and that of an oxide of Al and Ti 1.5 eV too high. So a change in the barrier for electrons between insulators was no better than predicting none.", "caveats": ["By our own rule, a cell is partly crystallised if its cations' strongest Bragg peak is over half a perfect crystal's. Glassy ones have 0.15 to 0.4 of it, and some lie between.", "The hybrid's gaps of these glasses can miss those of real films by about 2 eV either way. Silica's is 9.9 eV against a measured 8.9 (Afanas'ev and Stesmans, 2000), and MgO's barriers on GaN are 2.3 eV for holes and 0.1 for electrons, against a measured 1.2 and 2.8 (Supardan and colleagues, 2019)."], "against_photoemission": "This very pair wasn't compared. In the check's Al₂Hf₂O₇ on 4H-SiC, the insulator's conduction edge over the channel's valence edge is 0.24 eV below one group's measured value, and the barrier for holes is 1.01 eV above one group's measured value. In the check's HfO₂ on 4H-SiC, the insulator's conduction edge over the channel's valence edge is 0.23 eV above one group's measured value, and the barrier for holes is 0.57 eV above one group's measured value. In the check's SiO₂ on 4H-SiC, the insulator's conduction edge over the channel's valence edge is 0.13 eV above one group's measured value, and the barrier for holes is 0.88 eV above one group's measured value. Nitrogen moves the valence edge, and this design may miss by another amount.", "quench_ps": 13.8, "partly_crystallised": false, "strongest_bragg_peak_of_the_cations": 0.245, "barriers_ev": {"electrons": 1.206, "holes": 1.147}, "r2scan_gap_at_one_k_point_ev": 1.59, "largest_force_left_ev_angstrom": 0.182, "structure_from_learned_potential": {"lattice_angstrom": [[9.228, 5.328, 0.0], [-9.228, 5.328, 0.0], [0.0, 0.0, 45.819]], "sites_fractional": [["Si", 0.9981, 0.5082, 0.5995], ["Si", 0.1636, 0.8414, 0.5985], ["Si", 0.9995, 0.006, 0.5972], ["Si", 0.1605, 0.3334, 0.5957], ["Si", 0.3284, 0.6649, 0.5977], ["Si", 0.3283, 0.1668, 0.5978], ["Si", 0.4908, 0.4979, 0.5984], ["Si", 0.6657, 0.8323, 0.5985], ["Si", 0.4942, 0.9991, 0.5993], ["Si", 0.6709, 0.3262, 0.6004], ["Si", 0.828, 0.6677, 0.6001], ["Si", 0.8333, 0.1641, 0.5963], ["C", 0.1645, 0.6719, 0.5854], ["C", 0.3313, 0.002, 0.584], ["C", 0.1652, 0.1685, 0.583], ["C", 0.3286, 0.4994, 0.5828], ["C", 0.498, 0.8333, 0.586], ["C", 0.5025, 0.3331, 0.5869], ["C", 0.6618, 0.664, 0.5853], ["C", 0.8307, 0.9976, 0.5834], ["C", 0.6643, 0.1622, 0.5846], ["C", 0.829, 0.5003, 0.5861], ["C", 0.9941, 0.8342, 0.5849], ["C", 0.9953, 0.3383, 0.584], ["Si", 0.166, 0.6674, 0.5436], ["Si", 0.3329, 0.0001, 0.5432], ["Si", 0.1666, 0.1667, 0.5425], ["Si", 0.3327, 0.4999, 0.5425], ["Si", 0.4998, 0.8335, 0.5437], ["Si", 0.5011, 0.3334, 0.544], ["Si", 0.666, 0.666, 0.5436], ["Si", 0.8327, 0.9991, 0.5427], ["Si", 0.6659, 0.1659, 0.5433], ["Si", 0.8321, 0.4998, 0.5439], ["Si", 0.9987, 0.8333, 0.5434], ["Si", 0.9992, 0.335, 0.5429], ["C", 0.1667, 0.5, 0.5295], ["C", 0.3333, 0.8333, 0.5295], ["C", 0.1667, 1.0, 0.5295], ["C", 0.3333, 0.3333, 0.5295], ["C", 0.5, 0.6667, 0.5295], ["C", 0.5, 0.1667, 0.5295], ["C", 0.6667, 0.5, 0.5295], ["C", 0.8333, 0.8333, 0.5295], ["C", 0.6667, 1.0, 0.5295], ["C", 0.8333, 0.3333, 0.5295], ["C", 0.0, 0.6667, 0.5295], ["C", 0.0, 0.1667, 0.5295], ["Si", 0.1667, 0.5, 0.4882], ["Si", 0.3333, 0.8333, 0.4882], ["Si", 0.1667, 1.0, 0.4882], ["Si", 0.3333, 0.3333, 0.4882], ["Si", 0.5, 0.6667, 0.4882], ["Si", 0.5, 0.1667, 0.4882], ["Si", 0.6667, 0.5, 0.4882], ["Si", 0.8333, 0.8333, 0.4882], ["Si", 0.6667, 1.0, 0.4882], ["Si", 0.8333, 0.3333, 0.4882], ["Si", 0.0, 0.6667, 0.4882], ["Si", 0.0, 0.1667, 0.4882], ["C", 0.1667, 0.6667, 0.4744], ["C", 0.3333, 0.0, 0.4744], ["C", 0.1667, 0.1667, 0.4744], ["C", 0.3333, 0.5, 0.4744], ["C", 0.5, 0.8333, 0.4744], ["C", 0.5, 0.3333, 0.4744], ["C", 0.6667, 0.6667, 0.4744], ["C", 0.8333, 0.0, 0.4744], ["C", 0.6667, 0.1667, 0.4744], ["C", 0.8333, 0.5, 0.4744], ["C", 0.0, 0.8333, 0.4744], ["C", 0.0, 0.3333, 0.4744], ["Si", 0.1667, 0.6667, 0.4332], ["Si", 0.3333, 0.0, 0.4332], ["Si", 0.1667, 0.1667, 0.4332], ["Si", 0.3333, 0.5, 0.4332], ["Si", 0.5, 0.8333, 0.4332], ["Si", 0.5, 0.3333, 0.4332], ["Si", 0.6667, 0.6667, 0.4332], ["Si", 0.8333, 0.0, 0.4332], ["Si", 0.6667, 0.1667, 0.4332], ["Si", 0.8333, 0.5, 0.4332], ["Si", 0.0, 0.8333, 0.4332], ["Si", 0.0, 0.3333, 0.4332], ["C", 1.0, 0.5, 0.4196], ["C", 0.1667, 0.8333, 0.4196], ["C", 0.0, 0.0, 0.4196], ["C", 0.1667, 0.3333, 0.4196], ["C", 0.3333, 0.6667, 0.4196], ["C", 0.3333, 0.1667, 0.4196], ["C", 0.5, 0.5, 0.4196], ["C", 0.6667, 0.8333, 0.4196], ["C", 0.5, 1.0, 0.4196], ["C", 0.6667, 0.3333, 0.4196], ["C", 0.8333, 0.6667, 0.4196], ["C", 0.8333, 0.1667, 0.4196], ["Si", 1.0, 0.5, 0.3783], ["Si", 0.1667, 0.8333, 0.3783], ["Si", 0.0, 0.0, 0.3783], ["Si", 0.1667, 0.3333, 0.3783], ["Si", 0.3333, 0.6667, 0.3783], ["Si", 0.3333, 0.1667, 0.3783], ["Si", 0.5, 0.5, 0.3783], ["Si", 0.6667, 0.8333, 0.3783], ["Si", 0.5, 1.0, 0.3783], ["Si", 0.6667, 0.3333, 0.3783], ["Si", 0.8333, 0.6667, 0.3783], ["Si", 0.8333, 0.1667, 0.3783], ["C", 0.1667, 0.6667, 0.3645], ["C", 0.3333, 0.0, 0.3645], ["C", 0.1667, 0.1667, 0.3645], ["C", 0.3333, 0.5, 0.3645], ["C", 0.5, 0.8333, 0.3645], ["C", 0.5, 0.3333, 0.3645], ["C", 0.6667, 0.6667, 0.3645], ["C", 0.8333, 0.0, 0.3645], ["C", 0.6667, 0.1667, 0.3645], ["C", 0.8333, 0.5, 0.3645], ["C", 0.0, 0.8333, 0.3645], ["C", 0.0, 0.3333, 0.3645], ["H", 0.1667, 0.6667, 0.3412], ["H", 0.3333, 0.0, 0.3412], ["H", 0.1667, 0.1667, 0.3412], ["H", 0.3333, 0.5, 0.3412], ["H", 0.5, 0.8333, 0.3412], ["H", 0.5, 0.3333, 0.3412], ["H", 0.6667, 0.6667, 0.3412], ["H", 0.8333, 0.0, 0.3412], ["H", 0.6667, 0.1667, 0.3412], ["H", 0.8333, 0.5, 0.3412], ["H", 0.0, 0.8333, 0.3412], ["H", 0.0, 0.3333, 0.3412], ["Si", 0.0048, 0.5075, 0.0009], ["Si", 0.1715, 0.8417, 0.0005], ["Si", 0.0028, 0.0064, 0.0074], ["Si", 0.1682, 0.3415, 0.0001], ["Si", 0.3416, 0.6752, 0.9976], ["Si", 0.3395, 0.1735, 0.0006], ["Si", 0.5063, 0.5061, 0.9976], ["Si", 0.6661, 0.8365, 0.9991], ["Si", 0.505, 0.0113, 0.9961], ["Si", 0.6687, 0.3368, 0.0019], ["Si", 0.8332, 0.6714, 0.0016], ["Si", 0.8358, 0.1764, 0.0], ["C", 0.1725, 0.6742, 0.0129], ["C", 0.3374, 0.0052, 0.0133], ["C", 0.17, 0.1732, 0.0136], ["C", 0.3385, 0.5058, 0.0122], ["C", 0.5033, 0.8426, 0.0124], ["C", 0.5032, 0.3401, 0.014], ["C", 0.6688, 0.6723, 0.014], ["C", 0.835, 0.0054, 0.0128], ["C", 0.6681, 0.1698, 0.0144], ["C", 0.8369, 0.5063, 0.0141], ["C", 0.002, 0.8376, 0.014], ["C", 0.0026, 0.3399, 0.0146], ["Si", 0.1687, 0.6681, 0.0546], ["Si", 0.3354, 0.0006, 0.0546], ["Si", 0.1678, 0.1684, 0.0557], ["Si", 0.3348, 0.5018, 0.054], ["Si", 0.5, 0.8351, 0.0539], ["Si", 0.5006, 0.3348, 0.0549], ["Si", 0.6659, 0.6668, 0.0549], ["Si", 0.8326, 0.0007, 0.0554], ["Si", 0.6661, 0.1664, 0.055], ["Si", 0.8335, 0.5005, 0.0553], ["Si", 0.0002, 0.8333, 0.056], ["Si", 0.0002, 0.3349, 0.0552], ["C", 0.1667, 0.5, 0.0686], ["C", 0.3333, 0.8333, 0.0686], ["C", 0.1667, 1.0, 0.0686], ["C", 0.3333, 0.3333, 0.0686], ["C", 0.5, 0.6667, 0.0686], ["C", 0.5, 0.1667, 0.0686], ["C", 0.6667, 0.5, 0.0686], ["C", 0.8333, 0.8333, 0.0686], ["C", 0.6667, 1.0, 0.0686], ["C", 0.8333, 0.3333, 0.0686], ["C", 0.0, 0.6667, 0.0686], ["C", 0.0, 0.1667, 0.0686], ["Si", 0.1667, 0.5, 0.1099], ["Si", 0.3333, 0.8333, 0.1099], ["Si", 0.1667, 1.0, 0.1099], ["Si", 0.3333, 0.3333, 0.1099], ["Si", 0.5, 0.6667, 0.1099], ["Si", 0.5, 0.1667, 0.1099], ["Si", 0.6667, 0.5, 0.1099], ["Si", 0.8333, 0.8333, 0.1099], ["Si", 0.6667, 1.0, 0.1099], ["Si", 0.8333, 0.3333, 0.1099], ["Si", 0.0, 0.6667, 0.1099], ["Si", 0.0, 0.1667, 0.1099], ["C", 0.1667, 0.6667, 0.1237], ["C", 0.3333, 0.0, 0.1237], ["C", 0.1667, 0.1667, 0.1237], ["C", 0.3333, 0.5, 0.1237], ["C", 0.5, 0.8333, 0.1237], ["C", 0.5, 0.3333, 0.1237], ["C", 0.6667, 0.6667, 0.1237], ["C", 0.8333, 0.0, 0.1237], ["C", 0.6667, 0.1667, 0.1237], ["C", 0.8333, 0.5, 0.1237], ["C", 0.0, 0.8333, 0.1237], ["C", 0.0, 0.3333, 0.1237], ["Si", 0.1667, 0.6667, 0.1649], ["Si", 0.3333, 0.0, 0.1649], ["Si", 0.1667, 0.1667, 0.1649], ["Si", 0.3333, 0.5, 0.1649], ["Si", 0.5, 0.8333, 0.1649], ["Si", 0.5, 0.3333, 0.1649], ["Si", 0.6667, 0.6667, 0.1649], ["Si", 0.8333, 0.0, 0.1649], ["Si", 0.6667, 0.1667, 0.1649], ["Si", 0.8333, 0.5, 0.1649], ["Si", 0.0, 0.8333, 0.1649], ["Si", 0.0, 0.3333, 0.1649], ["C", 1.0, 0.5, 0.1785], ["C", 0.1667, 0.8333, 0.1785], ["C", 0.0, 0.0, 0.1785], ["C", 0.1667, 0.3333, 0.1785], ["C", 0.3333, 0.6667, 0.1785], ["C", 0.3333, 0.1667, 0.1785], ["C", 0.5, 0.5, 0.1785], ["C", 0.6667, 0.8333, 0.1785], ["C", 0.5, 1.0, 0.1785], ["C", 0.6667, 0.3333, 0.1785], ["C", 0.8333, 0.6667, 0.1785], ["C", 0.8333, 0.1667, 0.1785], ["Si", 1.0, 0.5, 0.2198], ["Si", 0.1667, 0.8333, 0.2198], ["Si", 0.0, 0.0, 0.2198], ["Si", 0.1667, 0.3333, 0.2198], ["Si", 0.3333, 0.6667, 0.2198], ["Si", 0.3333, 0.1667, 0.2198], ["Si", 0.5, 0.5, 0.2198], ["Si", 0.6667, 0.8333, 0.2198], ["Si", 0.5, 1.0, 0.2198], ["Si", 0.6667, 0.3333, 0.2198], ["Si", 0.8333, 0.6667, 0.2198], ["Si", 0.8333, 0.1667, 0.2198], ["C", 0.1667, 0.6667, 0.2336], ["C", 0.3333, 0.0, 0.2336], ["C", 0.1667, 0.1667, 0.2336], ["C", 0.3333, 0.5, 0.2336], ["C", 0.5, 0.8333, 0.2336], ["C", 0.5, 0.3333, 0.2336], ["C", 0.6667, 0.6667, 0.2336], ["C", 0.8333, 0.0, 0.2336], ["C", 0.6667, 0.1667, 0.2336], ["C", 0.8333, 0.5, 0.2336], ["C", 0.0, 0.8333, 0.2336], ["C", 0.0, 0.3333, 0.2336], ["H", 0.1667, 0.6667, 0.2569], ["H", 0.3333, 0.0, 0.2569], ["H", 0.1667, 0.1667, 0.2569], ["H", 0.3333, 0.5, 0.2569], ["H", 0.5, 0.8333, 0.2569], ["H", 0.5, 0.3333, 0.2569], ["H", 0.6667, 0.6667, 0.2569], ["H", 0.8333, 0.0, 0.2569], ["H", 0.6667, 0.1667, 0.2569], ["H", 0.8333, 0.5, 0.2569], ["H", 0.0, 0.8333, 0.2569], ["H", 0.0, 0.3333, 0.2569], ["N", 0.8281, 0.6748, 0.6392], ["O", 0.1426, 0.8109, 0.7377], ["O", 0.1675, 0.0869, 0.9199], ["O", 0.9398, 0.9408, 0.7347], ["O", 0.2971, 0.7797, 0.7058], ["O", 0.1989, 0.1525, 0.8654], ["O", 0.6185, 0.3834, 0.8092], ["O", 0.6728, 0.3327, 0.9663], ["O", 0.7701, 0.5188, 0.8745], ["Si", 0.5496, 0.4862, 0.8162], ["Hf", 0.3152, 0.0401, 0.9341], ["O", 0.0113, 0.0375, 0.633], ["Si", 0.2233, 0.3853, 0.8085], ["O", 0.6663, 0.6428, 0.9148], ["N", 0.6301, 0.2075, 0.692], ["Hf", 0.0057, 0.339, 0.9387], ["O", 0.3346, 0.1729, 0.9659], ["Hf", 0.3791, 0.0116, 0.7891], ["Si", 0.9223, 0.6045, 0.6592], ["O", 0.6633, 0.8326, 0.9641], ["N", 0.2841, 0.023, 0.6914], ["O", 0.4844, 0.4295, 0.8493], ["Hf", 0.1118, 0.0263, 0.8266], ["Si", 0.3493, 0.5124, 0.7649], ["Hf", 0.9347, 0.3882, 0.7646], ["O", 0.999, 0.2138, 0.7405], ["N", 0.8126, 0.4589, 0.6802], ["N", 0.8928, 0.9679, 0.818], ["O", 0.906, 0.396, 0.8646], ["Si", 0.6874, 0.5578, 0.9442], ["O", 0.9353, 0.0267, 0.8904], ["Hf", 0.0598, 0.7589, 0.7827], ["N", 0.1002, 0.3052, 0.9024], ["O", 0.619, 0.4548, 0.7252], ["Si", 0.6528, 0.3845, 0.6978], ["O", 0.3149, 0.4145, 0.7358], ["O", 0.1497, 0.337, 0.9651], ["N", 0.9248, 0.2592, 0.679], ["Hf", 0.9873, 0.053, 0.7707], ["N", 0.0352, 0.7266, 0.6839], ["O", 0.9449, 0.7582, 0.9048], ["N", 0.1533, 0.3354, 0.6331], ["Hf", 0.1124, 0.3733, 0.708], ["O", 0.7345, 0.0297, 0.8577], ["O", 0.8677, 0.8851, 0.6775], ["Si", 0.3059, 0.9288, 0.7187], ["N", 0.6742, 0.9994, 0.72], ["O", 0.4121, 0.9162, 0.8721], ["N", 0.5338, 0.5236, 0.9606], ["Hf", 0.4444, 0.1327, 0.6613], ["O", 0.4546, 0.4963, 0.6335], ["Hf", 0.6037, 0.0695, 0.8858], ["O", 0.622, 0.2173, 0.8533], ["O", 0.3597, 0.6846, 0.9623], ["Si", 0.6307, 0.1302, 0.7251], ["O", 0.6828, 0.6564, 0.8124], ["Si", 0.7895, 0.672, 0.8886], ["Si", 0.8206, 0.7916, 0.829], ["Hf", 0.7468, 0.0561, 0.8132], ["O", 0.1598, 0.6752, 0.8645], ["N", 0.4515, 0.0257, 0.7421], ["O", 0.2496, 0.8045, 0.7941], ["O", 0.4469, 0.152, 0.9002], ["Si", 0.6819, 0.1967, 0.9491], ["O", 0.0132, 0.5177, 0.9648], ["Si", 0.1169, 0.6816, 0.7111], ["O", 0.7654, 0.9687, 0.7734], ["O", 0.9868, 0.5306, 0.6354], ["N", 0.7455, 0.2513, 0.9134], ["N", 0.6361, 0.901, 0.9058], ["Hf", 0.8067, 0.3997, 0.8243], ["O", 0.3217, 0.1639, 0.6335], ["Hf", 0.5658, 0.8903, 0.7577], ["O", 0.6785, 0.8243, 0.6342], ["Si", 0.7402, 0.7548, 0.6579], ["O", 0.0729, 0.1462, 0.6813], ["O", 0.8383, 0.672, 0.9649], ["O", 0.7425, 0.2659, 0.7452], ["O", 0.183, 0.4587, 0.7798], ["O", 0.6208, 0.6639, 0.6823], ["Hf", 0.4695, 0.4911, 0.7013], ["O", 0.3148, 0.6378, 0.633], ["Hf", 0.1284, 0.4763, 0.875], ["O", 0.1974, 0.4354, 0.8391], ["Hf", 0.8756, 0.0369, 0.7074], ["N", 0.134, 0.9835, 0.7833], ["O", 0.3407, 0.097, 0.8259], ["Hf", 0.4401, 0.2301, 0.8594], ["N", 0.7642, 0.7788, 0.8647], ["Si", 0.0067, 0.1935, 0.6511], ["O", 0.6851, 0.2915, 0.6367], ["O", 0.1562, 0.85, 0.9648], ["Hf", 0.0911, 0.9386, 0.6669], ["Hf", 0.0228, 0.6856, 0.9354], ["O", 0.4556, 0.6761, 0.7552], ["O", 0.9758, 0.7882, 0.826], ["Si", 0.3028, 0.4884, 0.6461], ["Si", 0.8283, 0.4221, 0.8962], ["O", 0.0044, 0.5073, 0.911], ["O", 0.8543, 0.1584, 0.6315], ["N", 0.291, 0.4802, 0.6822], ["N", 0.9233, 0.5393, 0.7891], ["N", 0.829, 0.1888, 0.9631], ["Si", 0.7667, 0.9283, 0.8816], ["N", 0.8583, 0.2649, 0.8036], ["O", 0.3294, 0.651, 0.8998], ["N", 0.5445, 0.979, 0.7966], ["O", 0.1547, 0.8654, 0.6333], ["N", 0.4011, 0.4606, 0.7962], ["Si", 0.1038, 0.15, 0.8956], ["Si", 0.2876, 0.7721, 0.8868], ["O", 0.7889, 0.5049, 0.9265], ["O", 0.2256, 0.8239, 0.9151], ["O", 0.4816, 0.006, 0.6347], ["O", 0.5057, 0.3496, 0.6777], ["Si", 0.7886, 0.2953, 0.6677], ["Hf", 0.5186, 0.7206, 0.9328], ["N", 0.0614, 0.5161, 0.7256], ["O", 0.1303, 0.2118, 0.8046], ["N", 0.5148, 0.0468, 0.9582]]}, "structure_after_r2scan": {"lattice_angstrom": [[9.228, 5.328, 0.0], [-9.228, 5.328, 0.0], [0.0, 0.0, 45.819]], "sites_fractional": [["Si", 0.9982, 0.5033, 0.5977], ["Si", 0.1639, 0.8364, 0.5979], ["Si", 0.9973, 0.0054, 0.5975], ["Si", 0.1619, 0.3298, 0.5965], ["Si", 0.3284, 0.6605, 0.5985], ["Si", 0.3271, 0.1626, 0.5974], ["Si", 0.4918, 0.4953, 0.5973], ["Si", 0.6671, 0.8282, 0.5994], ["Si", 0.495, 0.9951, 0.598], ["Si", 0.6544, 0.3236, 0.5984], ["Si", 0.8293, 0.6607, 0.6], ["Si", 0.824, 0.1702, 0.5985], ["C", 0.1659, 0.6689, 0.5848], ["C", 0.3304, 0.9981, 0.5836], ["C", 0.163, 0.1648, 0.5832], ["C", 0.3277, 0.4969, 0.583], ["C", 0.4986, 0.8282, 0.5862], ["C", 0.4935, 0.3309, 0.5841], ["C", 0.664, 0.662, 0.5852], ["C", 0.8283, 0.0016, 0.5858], ["C", 0.6599, 0.1623, 0.5834], ["C", 0.8271, 0.4951, 0.5853], ["C", 0.9935, 0.833, 0.5855], ["C", 0.9953, 0.3334, 0.585], ["Si", 0.1672, 0.6674, 0.5434], ["Si", 0.333, 0.9998, 0.543], ["Si", 0.1665, 0.1663, 0.5426], ["Si", 0.3323, 0.4993, 0.5427], ["Si", 0.4999, 0.8322, 0.5439], ["Si", 0.4989, 0.3328, 0.5432], ["Si", 0.6665, 0.6655, 0.5436], ["Si", 0.8319, 0.0004, 0.5437], ["Si", 0.6655, 0.1658, 0.543], ["Si", 0.8317, 0.499, 0.5437], ["Si", 0.9985, 0.8332, 0.5437], ["Si", 0.9988, 0.3334, 0.5433], ["C", 0.1667, 0.5, 0.5295], ["C", 0.3333, 0.8333, 0.5295], ["C", 0.1667, 1.0, 0.5295], ["C", 0.3333, 0.3333, 0.5295], ["C", 0.5, 0.6667, 0.5295], ["C", 0.5, 0.1667, 0.5295], ["C", 0.6667, 0.5, 0.5295], ["C", 0.8333, 0.8333, 0.5295], ["C", 0.6667, 1.0, 0.5295], ["C", 0.8333, 0.3333, 0.5295], ["C", 0.0, 0.6667, 0.5295], ["C", 0.0, 0.1667, 0.5295], ["Si", 0.1667, 0.5, 0.4882], ["Si", 0.3333, 0.8333, 0.4882], ["Si", 0.1667, 1.0, 0.4882], ["Si", 0.3333, 0.3333, 0.4882], ["Si", 0.5, 0.6667, 0.4882], ["Si", 0.5, 0.1667, 0.4882], ["Si", 0.6667, 0.5, 0.4882], ["Si", 0.8333, 0.8333, 0.4882], ["Si", 0.6667, 1.0, 0.4882], ["Si", 0.8333, 0.3333, 0.4882], ["Si", 0.0, 0.6667, 0.4882], ["Si", 0.0, 0.1667, 0.4882], ["C", 0.1667, 0.6667, 0.4744], ["C", 0.3333, 0.0, 0.4744], ["C", 0.1667, 0.1667, 0.4744], ["C", 0.3333, 0.5, 0.4744], ["C", 0.5, 0.8333, 0.4744], ["C", 0.5, 0.3333, 0.4744], ["C", 0.6667, 0.6667, 0.4744], ["C", 0.8333, 0.0, 0.4744], ["C", 0.6667, 0.1667, 0.4744], ["C", 0.8333, 0.5, 0.4744], ["C", 0.0, 0.8333, 0.4744], ["C", 0.0, 0.3333, 0.4744], ["Si", 0.1667, 0.6667, 0.4332], ["Si", 0.3333, 0.0, 0.4332], ["Si", 0.1667, 0.1667, 0.4332], ["Si", 0.3333, 0.5, 0.4332], ["Si", 0.5, 0.8333, 0.4332], ["Si", 0.5, 0.3333, 0.4332], ["Si", 0.6667, 0.6667, 0.4332], ["Si", 0.8333, 0.0, 0.4332], ["Si", 0.6667, 0.1667, 0.4332], ["Si", 0.8333, 0.5, 0.4332], ["Si", 0.0, 0.8333, 0.4332], ["Si", 0.0, 0.3333, 0.4332], ["C", 1.0, 0.5, 0.4196], ["C", 0.1667, 0.8333, 0.4196], ["C", 0.0, 0.0, 0.4196], ["C", 0.1667, 0.3333, 0.4196], ["C", 0.3333, 0.6667, 0.4196], ["C", 0.3333, 0.1667, 0.4196], ["C", 0.5, 0.5, 0.4196], ["C", 0.6667, 0.8333, 0.4196], ["C", 0.5, 1.0, 0.4196], ["C", 0.6667, 0.3333, 0.4196], ["C", 0.8333, 0.6667, 0.4196], ["C", 0.8333, 0.1667, 0.4196], ["Si", 1.0, 0.5, 0.3783], ["Si", 0.1667, 0.8333, 0.3783], ["Si", 0.0, 0.0, 0.3783], ["Si", 0.1667, 0.3333, 0.3783], ["Si", 0.3333, 0.6667, 0.3783], ["Si", 0.3333, 0.1667, 0.3783], ["Si", 0.5, 0.5, 0.3783], ["Si", 0.6667, 0.8333, 0.3783], ["Si", 0.5, 1.0, 0.3783], ["Si", 0.6667, 0.3333, 0.3783], ["Si", 0.8333, 0.6667, 0.3783], ["Si", 0.8333, 0.1667, 0.3783], ["C", 0.1667, 0.6667, 0.3645], ["C", 0.3333, 0.0, 0.3645], ["C", 0.1667, 0.1667, 0.3645], ["C", 0.3333, 0.5, 0.3645], ["C", 0.5, 0.8333, 0.3645], ["C", 0.5, 0.3333, 0.3645], ["C", 0.6667, 0.6667, 0.3645], ["C", 0.8333, 0.0, 0.3645], ["C", 0.6667, 0.1667, 0.3645], ["C", 0.8333, 0.5, 0.3645], ["C", 0.0, 0.8333, 0.3645], ["C", 0.0, 0.3333, 0.3645], ["H", 0.1667, 0.6667, 0.3412], ["H", 0.3333, 0.0, 0.3412], ["H", 0.1667, 0.1667, 0.3412], ["H", 0.3333, 0.5, 0.3412], ["H", 0.5, 0.8333, 0.3412], ["H", 0.5, 0.3333, 0.3412], ["H", 0.6667, 0.6667, 0.3412], ["H", 0.8333, 0.0, 0.3412], ["H", 0.6667, 0.1667, 0.3412], ["H", 0.8333, 0.5, 0.3412], ["H", 0.0, 0.8333, 0.3412], ["H", 0.0, 0.3333, 0.3412], ["Si", 0.0065, 0.5017, 0.0006], ["Si", 0.1725, 0.8364, 0.0002], ["Si", 0.0037, 0.0025, 0.0073], ["Si", 0.1695, 0.3362, 0.0002], ["Si", 0.3437, 0.6697, 0.9974], ["Si", 0.3392, 0.1675, 0.9998], ["Si", 0.5084, 0.5008, 0.9974], ["Si", 0.6683, 0.832, 0.9992], ["Si", 0.507, 0.0058, 0.9965], ["Si", 0.6692, 0.332, 0.0016], ["Si", 0.8345, 0.666, 0.0011], ["Si", 0.8377, 0.1718, 0.0005], ["C", 0.1737, 0.6697, 0.0127], ["C", 0.3381, 0.0006, 0.0132], ["C", 0.1715, 0.169, 0.0137], ["C", 0.3398, 0.5012, 0.0122], ["C", 0.5048, 0.8379, 0.0125], ["C", 0.5034, 0.3346, 0.0137], ["C", 0.6706, 0.6679, 0.0139], ["C", 0.8359, 0.0013, 0.0132], ["C", 0.6695, 0.1666, 0.0145], ["C", 0.8377, 0.5013, 0.0139], ["C", 0.0028, 0.8337, 0.0135], ["C", 0.0044, 0.3358, 0.0148], ["Si", 0.1691, 0.6674, 0.0543], ["Si", 0.3354, 0.9997, 0.0544], ["Si", 0.1679, 0.1676, 0.0556], ["Si", 0.335, 0.5008, 0.0539], ["Si", 0.5002, 0.8342, 0.0539], ["Si", 0.5005, 0.3337, 0.0547], ["Si", 0.6662, 0.666, 0.0547], ["Si", 0.8328, 1.0, 0.0555], ["Si", 0.6663, 0.1661, 0.055], ["Si", 0.8335, 0.4996, 0.0551], ["Si", 0.0001, 0.8328, 0.0558], ["Si", 0.0005, 0.3343, 0.0552], ["C", 0.1667, 0.5, 0.0686], ["C", 0.3333, 0.8333, 0.0686], ["C", 0.1667, 1.0, 0.0686], ["C", 0.3333, 0.3333, 0.0686], ["C", 0.5, 0.6667, 0.0686], ["C", 0.5, 0.1667, 0.0686], ["C", 0.6667, 0.5, 0.0686], ["C", 0.8333, 0.8333, 0.0686], ["C", 0.6667, 1.0, 0.0686], ["C", 0.8333, 0.3333, 0.0686], ["C", 0.0, 0.6667, 0.0686], ["C", 0.0, 0.1667, 0.0686], ["Si", 0.1667, 0.5, 0.1099], ["Si", 0.3333, 0.8333, 0.1099], ["Si", 0.1667, 1.0, 0.1099], ["Si", 0.3333, 0.3333, 0.1099], ["Si", 0.5, 0.6667, 0.1099], ["Si", 0.5, 0.1667, 0.1099], ["Si", 0.6667, 0.5, 0.1099], ["Si", 0.8333, 0.8333, 0.1099], ["Si", 0.6667, 1.0, 0.1099], ["Si", 0.8333, 0.3333, 0.1099], ["Si", 0.0, 0.6667, 0.1099], ["Si", 0.0, 0.1667, 0.1099], ["C", 0.1667, 0.6667, 0.1237], ["C", 0.3333, 0.0, 0.1237], ["C", 0.1667, 0.1667, 0.1237], ["C", 0.3333, 0.5, 0.1237], ["C", 0.5, 0.8333, 0.1237], ["C", 0.5, 0.3333, 0.1237], ["C", 0.6667, 0.6667, 0.1237], ["C", 0.8333, 0.0, 0.1237], ["C", 0.6667, 0.1667, 0.1237], ["C", 0.8333, 0.5, 0.1237], ["C", 0.0, 0.8333, 0.1237], ["C", 0.0, 0.3333, 0.1237], ["Si", 0.1667, 0.6667, 0.1649], ["Si", 0.3333, 0.0, 0.1649], ["Si", 0.1667, 0.1667, 0.1649], ["Si", 0.3333, 0.5, 0.1649], ["Si", 0.5, 0.8333, 0.1649], ["Si", 0.5, 0.3333, 0.1649], ["Si", 0.6667, 0.6667, 0.1649], ["Si", 0.8333, 0.0, 0.1649], ["Si", 0.6667, 0.1667, 0.1649], ["Si", 0.8333, 0.5, 0.1649], ["Si", 0.0, 0.8333, 0.1649], ["Si", 0.0, 0.3333, 0.1649], ["C", 1.0, 0.5, 0.1785], ["C", 0.1667, 0.8333, 0.1785], ["C", 0.0, 0.0, 0.1785], ["C", 0.1667, 0.3333, 0.1785], ["C", 0.3333, 0.6667, 0.1785], ["C", 0.3333, 0.1667, 0.1785], ["C", 0.5, 0.5, 0.1785], ["C", 0.6667, 0.8333, 0.1785], ["C", 0.5, 1.0, 0.1785], ["C", 0.6667, 0.3333, 0.1785], ["C", 0.8333, 0.6667, 0.1785], ["C", 0.8333, 0.1667, 0.1785], ["Si", 1.0, 0.5, 0.2198], ["Si", 0.1667, 0.8333, 0.2198], ["Si", 0.0, 0.0, 0.2198], ["Si", 0.1667, 0.3333, 0.2198], ["Si", 0.3333, 0.6667, 0.2198], ["Si", 0.3333, 0.1667, 0.2198], ["Si", 0.5, 0.5, 0.2198], ["Si", 0.6667, 0.8333, 0.2198], ["Si", 0.5, 1.0, 0.2198], ["Si", 0.6667, 0.3333, 0.2198], ["Si", 0.8333, 0.6667, 0.2198], ["Si", 0.8333, 0.1667, 0.2198], ["C", 0.1667, 0.6667, 0.2336], ["C", 0.3333, 0.0, 0.2336], ["C", 0.1667, 0.1667, 0.2336], ["C", 0.3333, 0.5, 0.2336], ["C", 0.5, 0.8333, 0.2336], ["C", 0.5, 0.3333, 0.2336], ["C", 0.6667, 0.6667, 0.2336], ["C", 0.8333, 0.0, 0.2336], ["C", 0.6667, 0.1667, 0.2336], ["C", 0.8333, 0.5, 0.2336], ["C", 0.0, 0.8333, 0.2336], ["C", 0.0, 0.3333, 0.2336], ["H", 0.1667, 0.6667, 0.2569], ["H", 0.3333, 0.0, 0.2569], ["H", 0.1667, 0.1667, 0.2569], ["H", 0.3333, 0.5, 0.2569], ["H", 0.5, 0.8333, 0.2569], ["H", 0.5, 0.3333, 0.2569], ["H", 0.6667, 0.6667, 0.2569], ["H", 0.8333, 0.0, 0.2569], ["H", 0.6667, 0.1667, 0.2569], ["H", 0.8333, 0.5, 0.2569], ["H", 0.0, 0.8333, 0.2569], ["H", 0.0, 0.3333, 0.2569], ["N", 0.8335, 0.6563, 0.6392], ["O", 0.1538, 0.7773, 0.7373], ["O", 0.1718, 0.061, 0.9189], ["O", 0.9642, 0.9175, 0.734], ["O", 0.3042, 0.7437, 0.7046], ["O", 0.2122, 0.1303, 0.8648], ["O", 0.6293, 0.3466, 0.8071], ["O", 0.6719, 0.3264, 0.9656], ["O", 0.7807, 0.4947, 0.8741], ["Si", 0.565, 0.4507, 0.816], ["Hf", 0.3206, 0.0214, 0.9346], ["O", 0.0087, 0.0382, 0.6337], ["Si", 0.2372, 0.3529, 0.8086], ["O", 0.6716, 0.6163, 0.9143], ["N", 0.6495, 0.1762, 0.6896], ["Hf", 0.0083, 0.3216, 0.9382], ["O", 0.3349, 0.1606, 0.9651], ["Hf", 0.3884, 0.9752, 0.7885], ["Si", 0.9282, 0.5789, 0.6576], ["O", 0.6682, 0.8256, 0.9643], ["N", 0.3018, 0.9941, 0.6905], ["O", 0.5008, 0.3947, 0.849], ["Hf", 0.1239, 0.9925, 0.827], ["Si", 0.368, 0.4783, 0.7653], ["Hf", 0.9419, 0.3493, 0.7633], ["O", 0.0137, 0.1861, 0.7422], ["N", 0.8288, 0.4167, 0.6749], ["N", 0.9044, 0.9331, 0.8167], ["O", 0.9166, 0.3706, 0.8642], ["Si", 0.6938, 0.5356, 0.9444], ["O", 0.9472, 0.0013, 0.887], ["Hf", 0.0695, 0.7222, 0.7825], ["N", 0.104, 0.2798, 0.9024], ["O", 0.6682, 0.4477, 0.7228], ["Si", 0.677, 0.3566, 0.6957], ["O", 0.3321, 0.3757, 0.7365], ["O", 0.1515, 0.3255, 0.9652], ["N", 0.9535, 0.2169, 0.6802], ["Hf", 0.001, 0.0188, 0.7709], ["N", 0.0384, 0.6933, 0.6842], ["O", 0.9535, 0.738, 0.9037], ["N", 0.1704, 0.3303, 0.6344], ["Hf", 0.1445, 0.3483, 0.7106], ["O", 0.7401, 0.9975, 0.8566], ["O", 0.8849, 0.8697, 0.6771], ["Si", 0.3196, 0.8965, 0.7172], ["N", 0.6906, 0.9684, 0.7189], ["O", 0.4231, 0.8926, 0.8731], ["N", 0.5416, 0.5154, 0.9603], ["Hf", 0.4595, 0.1301, 0.6577], ["O", 0.4678, 0.4934, 0.6328], ["Hf", 0.6166, 0.0425, 0.8863], ["O", 0.632, 0.1853, 0.8529], ["O", 0.3657, 0.6741, 0.9623], ["Si", 0.6399, 0.0948, 0.723], ["O", 0.6986, 0.6199, 0.8121], ["Si", 0.7958, 0.6455, 0.8883], ["Si", 0.8326, 0.7585, 0.8286], ["Hf", 0.7533, 0.0159, 0.8121], ["O", 0.1743, 0.651, 0.8645], ["N", 0.4647, 0.9892, 0.7408], ["O", 0.2597, 0.7672, 0.793], ["O", 0.4553, 0.1249, 0.9006], ["Si", 0.6855, 0.1877, 0.9491], ["O", 0.0167, 0.5053, 0.9646], ["Si", 0.1249, 0.6484, 0.7107], ["O", 0.7741, 0.9282, 0.7724], ["O", 0.0034, 0.5264, 0.633], ["N", 0.7524, 0.2342, 0.9134], ["N", 0.6501, 0.8762, 0.9054], ["Hf", 0.815, 0.3607, 0.8233], ["O", 0.3167, 0.1489, 0.6332], ["Hf", 0.5784, 0.8546, 0.7561], ["O", 0.691, 0.816, 0.6349], ["Si", 0.7525, 0.7414, 0.6577], ["O", 0.1207, 0.1266, 0.6837], ["O", 0.8418, 0.6583, 0.9644], ["O", 0.7508, 0.2305, 0.7436], ["O", 0.2021, 0.4287, 0.7794], ["O", 0.6357, 0.6511, 0.6827], ["Hf", 0.5004, 0.4787, 0.704], ["O", 0.321, 0.629, 0.634], ["Hf", 0.1384, 0.4509, 0.8742], ["O", 0.2077, 0.4047, 0.8389], ["Hf", 0.8939, 0.0137, 0.7077], ["N", 0.1479, 0.9491, 0.7837], ["O", 0.3501, 0.0567, 0.8262], ["Hf", 0.4475, 0.1937, 0.8595], ["N", 0.7692, 0.7482, 0.8637], ["Si", 0.0644, 0.1823, 0.6553], ["O", 0.6243, 0.2915, 0.6326], ["O", 0.1595, 0.8386, 0.9643], ["Hf", 0.1074, 0.9091, 0.6694], ["Hf", 0.0302, 0.6691, 0.935], ["O", 0.4801, 0.6365, 0.7526], ["O", 0.9877, 0.7543, 0.8262], ["Si", 0.3217, 0.486, 0.6475], ["Si", 0.8385, 0.4018, 0.8956], ["O", 0.0139, 0.4886, 0.9102], ["O", 0.8144, 0.1892, 0.6344], ["N", 0.3174, 0.4627, 0.6837], ["N", 0.9365, 0.5009, 0.789], ["N", 0.8316, 0.1822, 0.9637], ["Si", 0.7763, 0.8995, 0.8804], ["N", 0.8641, 0.2255, 0.8023], ["O", 0.3414, 0.6287, 0.9007], ["N", 0.553, 0.9392, 0.7948], ["O", 0.1577, 0.8511, 0.6331], ["N", 0.416, 0.4276, 0.7968], ["Si", 0.1121, 0.1267, 0.8943], ["Si", 0.2978, 0.7476, 0.8876], ["O", 0.801, 0.4895, 0.9262], ["O", 0.2335, 0.8004, 0.9153], ["O", 0.4866, 0.9931, 0.6334], ["O", 0.5193, 0.3282, 0.6809], ["Si", 0.8177, 0.2515, 0.6674], ["Hf", 0.5271, 0.699, 0.9339], ["N", 0.0731, 0.4812, 0.7247], ["O", 0.1448, 0.1791, 0.8047], ["N", 0.5199, 0.0386, 0.9585]]}, "definitions": "The barrier for holes is the channel's valence edge less the insulator's, and that for electrons is the insulator's conduction edge less the channel's. By our own rule, the glass's valence edge passes over one filled level for every 20 anions, which in oxides usually puts it 0.2 to 0.7 eV under the highest, and with nitrogen can put it further. Its conduction edge passes over up to as many empty levels that are spread over fewer than ten atoms.", "run_times": ["r²SCAN and HSE06 on the channel's crystal (8 atoms): 8 s on 16 vCPUs (Intel Xeon).", "melt, quench and vibrations of the glass with PET-MAD, 6 runs (115 atoms): 854 to 1,051 s each on 4 vCPUs (Intel Xeon).", "r²SCAN relaxation of the glass in the DFT code, 6 runs (115 atoms): 236 to 653 s each on 16 vCPUs (AMD EPYC, Intel Xeon).", "levels of the glass in the DFT code, once with HSE06 and twice with dielectric-dependent PBE0, 6 runs (115 atoms): 371 to 862 s each on 16 vCPUs (AMD EPYC, Intel Xeon).", "melt and quench of the insulator on the channel with PET-MAD, 10 runs (288 atoms): 654 to 2,501 s each on 16 vCPUs (AMD EPYC, Intel Xeon).", "r²SCAN relaxation of the stack in the DFT code, 10 runs (384 atoms): 278 to 781 s each on 16 vCPUs (AMD EPYC, Intel Xeon)."]}